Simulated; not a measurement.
{"formula": "MgCd3Te4", "space_group": "Amm2", "property": "refractive index and optical absorption", "method": {"name": "r²SCAN+rVV10 by independent particles, moved to HSE06's gap, without excitons, local fields, phonons or spin–orbit coupling", "program": "dft", "known_error": "In our tests on 54 crystals with direct gaps over 1.2 eV, it missed the refractive index measured below the gap by 3% on average, while Abbe numbers were about a quarter too high, and absorption near the edge was often only half the measured."}, "notes": ["The onsets share the error of HSE06's gap. In our tests on 150 semiconductors to which it gave 1 to 4 eV, HSE06 missed the measured gap by 0.3 eV on average, and was up to about 1 eV too narrow in ionic ones.", "The remaining notes are on the crystal's structure and ground state.", "The gap in r²SCAN+rVV10 is typically 20 to 30% too narrow, by our tests.", "With spin–orbit coupling a gap in r²SCAN+rVV10 is usually too narrow, so it needn't be nearer the real one than the gap without."], "caution": "Some of these results are doubtful; see the notes after them.", "values": {"refractive_index_at_long_wavelengths": 2.56, "electronic_permittivity": 6.57, "refractive_index_at_589_nm": 2.91, "refractive_index_at_589_nm_by_polarisation": {"along a": 2.91, "along b": 2.9, "along c": 2.91}, "birefringence_at_long_wavelengths": 0.004, "birefringence_at_589_nm": 0.011, "abbe_number": null, "onset_of_direct_absorption_at_1_per_μm_eV": 1.96, "onset_above_band_gap_eV": 0.04, "onset_of_direct_absorption_at_10_per_μm_eV": 3.02, "direct_absorption_at_589_nm_per_μm": 2.7, "efficiency_of_an_ideal_solar_cell_0.5_μm_thick_by_direct_absorption_percent": 22.9}, "structure": {"cell": {"a": 4.599, "b": 9.188, "c": 12.984}, "sites": [["Mg", "2a", 0, 0, 0], ["Cd", "2a", 0, 0, 0.4982], ["Cd", "4e", 0.5, 0.2489, 0.2491], ["Te", "2b", 0.5, 0, 0.1213], ["Te", "2b", 0.5, 0, 0.6239], ["Te", "4d", 0, 0.247, 0.8753]], "relaxed_in": "r²SCAN+rVV10", "starting_structure": "a calculated one, made by putting other elements into a structure from the Materials Project or the Crystallography Open Database and relaxing it with the learned potential PET-OMat"}, "ground_state": {"method": "r²SCAN+rVV10", "program": "dft", "energy_above_hull_meV_per_atom": 2, "magnetic_order": "none"}, "notes_on_the_results": {"notes": ["Every transition is moved up by 0.38 eV, which makes the least direct gap 1.92 eV, as in HSE06. That is also its band gap.", "The transition across r²SCAN+rVV10's least direct gap, at Γ, is allowed: its Kane energy 2|p|²/m is 12 eV, as a mean over polarisations. That is summed over the 3 transitions within about 0.03 eV of the lowest.", "The polarisations' onsets lie close together: their spread, from where one reaches 1 per μm to where all do, is 0.03 eV.", "Up to 9 eV, the mean ε₂, smoothed, has peaks of 16 at 5.1 eV and 9.3 at 6.5 eV.", "Light of 589 nm lies above the direct gap, so the index there is the real part of a complex one, which we haven't tested and which can change fast with the wavelength. The mean index rises by 0.1196 from 656 to 486 nm, for an Abbe number of 16.0, which doesn't count, since the crystal absorbs at or near those wavelengths.", "Sunlight (AM1.5G) offers 16.6 mA/cm² above the band gap of 1.92 eV, of which a film 500 nm thick on a mirror, with no reflection at its front, absorbs 15.4. With only the radiative loss of a perfect absorber with that gap, a film's efficiency would be 22.9%.", "Spin–orbit coupling, which is left out, narrows the least direct gap by 0.29 eV, and may move the onsets by as much. The absorption at 589 nm could then be much stronger."]}, "run_times": {"this_property": ["HSE06 single point with band energies (8 atoms, 45 k-points, bands at 1 k-point): 38 s on 16 vCPUs (AMD EPYC).", "r²SCAN+rVV10 single point with independent-particle optics, 2 runs (8 atoms, 54 k-points): 18 s (1 k-point for the optics, 17 empty bands) and 2.6 min (48 empty bands) on 4 vCPUs (AMD EPYC).", "Together these used 22 vCPU-minutes."]}}